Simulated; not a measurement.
{"series": "dissociative adsorption, as the site changes (reaction: SiH₄(g) → SiH₃* + H*; crystal: Si; face: (001)-2×1; cover of the other sites: none; site's atoms: Si and Ge)", "what_changes": "the site", "about": "These values are gathered from the members' own records, and the series may have further members that aren't given here. A pair of members is compared in the methods that have both. The methods disagree on it if two put it in opposite orders, each by more than any stated margin, and it's otherwise too close to tell if one is within that margin. Signs are counted likewise. A percentage is null where the mean size is within the margin. Agreement between methods doesn't show that they're right.", "quantities": [{"quantity": "the barrier from the lowest earlier minimum on the surface to the saddle, in eV", "methods_and_checks": ["Plane-wave PAW DFT on slabs in the DFT code, with no zero-point terms. A learned potential proposed the structures, r²SCAN+rVV10 converged them, and any other method is a single point on those. This sort of step missed our check against measurements. Against 3 measured activation energies of hydrides' and HCl's sticking on Si(001) and Ge(001), with zero-point terms added and the lowest of our mechanisms for each, r²SCAN+rVV10 was off by 0.33 eV on average (98% of their mean size), and too low in each. On the same structures the error was 0.26 eV (77%) in HSE06-D3(BJ), 0.21 eV (62%) in rev-vdW-DF2, 0.19 eV (57%) in RPBE. An apparent activation energy of sticking is only a rough measure of the saddle's energy from the gas. RPBE has no dispersion term, so can put a state that dispersion binds, as it does a large adsorbed molecule, far too high. The methods' agreement is therefore also counted without it."], "members": [{"member": "at neighbouring atoms of two dimers in one row (bare Si and bare Ge)", "note": "Its own record lists a doubt.", "r²SCAN+rVV10": 0.51, "HSE06-D3(BJ)": 0.63, "rev-vdW-DF2": 0.53, "RPBE": 0.38}, {"member": "at the two atoms of one dimer (bare Si and bare Ge)", "r²SCAN+rVV10": 0.38, "HSE06-D3(BJ)": 0.46, "rev-vdW-DF2": 0.46, "RPBE": 0.3}], "agreement": {"margin": 0.03, "all methods but RPBE": {"on_each_member's_sign": {"agree": 2, "disagree": 0}, "on_each_pair's_order": {"agree": 1, "disagree": 0}}, "all methods": {"on_each_member's_sign": {"agree": 2, "disagree": 0}, "on_each_pair's_order": {"agree": 1, "disagree": 0}}, "HSE06-D3(BJ) against r²SCAN+rVV10": {"on_each_member's_sign": {"agree": 2, "disagree": 0}, "on_each_pair's_order": {"agree": 1, "disagree": 0}, "mean_difference": 0.1, "mean_absolute_difference_as_percent_of_the_mean_size": 22.5, "mean_absolute_difference_in_changes_between_members_as_percent_of_their_mean_size": 30.8}, "rev-vdW-DF2 against r²SCAN+rVV10": {"on_each_member's_sign": {"agree": 2, "disagree": 0}, "on_each_pair's_order": {"agree": 1, "disagree": 0}, "mean_difference": 0.05, "mean_absolute_difference_as_percent_of_the_mean_size": 11.2, "mean_absolute_difference_in_changes_between_members_as_percent_of_their_mean_size": 46.2}, "RPBE against r²SCAN+rVV10": {"on_each_member's_sign": {"agree": 2, "disagree": 0}, "on_each_pair's_order": {"agree": 1, "disagree": 0}, "mean_difference": -0.105, "mean_absolute_difference_as_percent_of_the_mean_size": 23.6, "mean_absolute_difference_in_changes_between_members_as_percent_of_their_mean_size": 38.5}}}, {"quantity": "the largest rise on the whole way from the reactants to the products, any desorption included, in eV", "methods_and_checks": ["Plane-wave PAW DFT on slabs in the DFT code, with no zero-point terms. A learned potential proposed the structures, r²SCAN+rVV10 converged them, and any other method is a single point on those. This sort of step missed our check against measurements. Against 3 measured activation energies of hydrides' and HCl's sticking on Si(001) and Ge(001), with zero-point terms added and the lowest of our mechanisms for each, r²SCAN+rVV10 was off by 0.33 eV on average (98% of their mean size), and too low in each. On the same structures the error was 0.26 eV (77%) in HSE06-D3(BJ), 0.21 eV (62%) in rev-vdW-DF2, 0.19 eV (57%) in RPBE. An apparent activation energy of sticking is only a rough measure of the saddle's energy from the gas. RPBE has no dispersion term, so can put a state that dispersion binds, as it does a large adsorbed molecule, far too high. The methods' agreement is therefore also counted without it."], "members": [{"member": "at neighbouring atoms of two dimers in one row (bare Si and bare Ge)", "note": "Its own record lists a doubt.", "r²SCAN+rVV10": 0.51, "HSE06-D3(BJ)": 0.63, "rev-vdW-DF2": 0.53, "RPBE": 0.56}, {"member": "at the two atoms of one dimer (bare Si and bare Ge)", "r²SCAN+rVV10": 0.38, "HSE06-D3(BJ)": 0.46, "rev-vdW-DF2": 0.46, "RPBE": 0.43}], "agreement": {"margin": 0.03, "all methods but RPBE": {"on_each_member's_sign": {"agree": 2, "disagree": 0}, "on_each_pair's_order": {"agree": 1, "disagree": 0}}, "all methods": {"on_each_member's_sign": {"agree": 2, "disagree": 0}, "on_each_pair's_order": {"agree": 1, "disagree": 0}}, "HSE06-D3(BJ) against r²SCAN+rVV10": {"on_each_member's_sign": {"agree": 2, "disagree": 0}, "on_each_pair's_order": {"agree": 1, "disagree": 0}, "mean_difference": 0.1, "mean_absolute_difference_as_percent_of_the_mean_size": 22.5, "mean_absolute_difference_in_changes_between_members_as_percent_of_their_mean_size": 30.8}, "rev-vdW-DF2 against r²SCAN+rVV10": {"on_each_member's_sign": {"agree": 2, "disagree": 0}, "on_each_pair's_order": {"agree": 1, "disagree": 0}, "mean_difference": 0.05, "mean_absolute_difference_as_percent_of_the_mean_size": 11.2, "mean_absolute_difference_in_changes_between_members_as_percent_of_their_mean_size": 46.2}, "RPBE against r²SCAN+rVV10": {"on_each_member's_sign": {"agree": 2, "disagree": 0}, "on_each_pair's_order": {"agree": 1, "disagree": 0}, "mean_difference": 0.05, "mean_absolute_difference_as_percent_of_the_mean_size": 11.2, "mean_absolute_difference_in_changes_between_members_as_percent_of_their_mean_size": 0.0}}}, {"quantity": "the saddle's energy from the gas, in eV", "methods_and_checks": ["Plane-wave PAW DFT on slabs in the DFT code, with no zero-point terms. A learned potential proposed the structures, r²SCAN+rVV10 converged them, and any other method is a single point on those. This sort of step missed our check against measurements. Against 3 measured activation energies of hydrides' and HCl's sticking on Si(001) and Ge(001), with zero-point terms added and the lowest of our mechanisms for each, r²SCAN+rVV10 was off by 0.33 eV on average (98% of their mean size), and too low in each. On the same structures the error was 0.26 eV (77%) in HSE06-D3(BJ), 0.21 eV (62%) in rev-vdW-DF2, 0.19 eV (57%) in RPBE. An apparent activation energy of sticking is only a rough measure of the saddle's energy from the gas. RPBE has no dispersion term, so can put a state that dispersion binds, as it does a large adsorbed molecule, far too high. The methods' agreement is therefore also counted without it."], "members": [{"member": "at neighbouring atoms of two dimers in one row (bare Si and bare Ge)", "note": "Its own record lists a doubt.", "r²SCAN+rVV10": 0.09, "HSE06-D3(BJ)": 0.09, "rev-vdW-DF2": 0.16, "RPBE": 0.56}, {"member": "at the two atoms of one dimer (bare Si and bare Ge)", "r²SCAN+rVV10": -0.11, "HSE06-D3(BJ)": -0.14, "rev-vdW-DF2": 0.03, "RPBE": 0.43}], "agreement": {"margin": 0.03, "all methods but RPBE": {"on_each_member's_sign": {"agree": 1, "disagree": 0, "too_close_to_tell": 1}, "on_each_pair's_order": {"agree": 1, "disagree": 0}}, "all methods": {"on_each_member's_sign": {"agree": 1, "disagree": 1}, "on_each_pair's_order": {"agree": 1, "disagree": 0}}, "HSE06-D3(BJ) against r²SCAN+rVV10": {"on_each_member's_sign": {"agree": 2, "disagree": 0}, "on_each_pair's_order": {"agree": 1, "disagree": 0}, "mean_difference": -0.015, "mean_absolute_difference_as_percent_of_the_mean_size": 15.0, "mean_absolute_difference_in_changes_between_members_as_percent_of_their_mean_size": 15.0}, "rev-vdW-DF2 against r²SCAN+rVV10": {"on_each_member's_sign": {"agree": 1, "disagree": 0, "too_close_to_tell": 1}, "on_each_pair's_order": {"agree": 1, "disagree": 0}, "mean_difference": 0.105, "mean_absolute_difference_as_percent_of_the_mean_size": 105.0, "mean_absolute_difference_in_changes_between_members_as_percent_of_their_mean_size": 35.0}, "RPBE against r²SCAN+rVV10": {"on_each_member's_sign": {"agree": 1, "disagree": 1}, "on_each_pair's_order": {"agree": 1, "disagree": 0}, "mean_difference": 0.505, "mean_absolute_difference_as_percent_of_the_mean_size": 505.0, "mean_absolute_difference_in_changes_between_members_as_percent_of_their_mean_size": 35.0}}}, {"quantity": "the adsorption energy, in eV", "methods_and_checks": ["Plane-wave PAW DFT on slabs in the DFT code, with no zero-point terms. A learned potential proposed the structures, r²SCAN+rVV10 converged them, and any other method is a single point on those. This sort of step missed our check against measurements. Against 3 measured activation energies of hydrides' and HCl's sticking on Si(001) and Ge(001), with zero-point terms added and the lowest of our mechanisms for each, r²SCAN+rVV10 was off by 0.33 eV on average (98% of their mean size), and too low in each. On the same structures the error was 0.26 eV (77%) in HSE06-D3(BJ), 0.21 eV (62%) in rev-vdW-DF2, 0.19 eV (57%) in RPBE. An apparent activation energy of sticking is only a rough measure of the saddle's energy from the gas. RPBE has no dispersion term, so can put a state that dispersion binds, as it does a large adsorbed molecule, far too high. The methods' agreement is therefore also counted without it."], "members": [{"member": "at neighbouring atoms of two dimers in one row (bare Si and bare Ge)", "note": "Its own record lists a doubt.", "r²SCAN+rVV10": -0.42, "HSE06-D3(BJ)": -0.54, "rev-vdW-DF2": -0.37, "RPBE": 0.18}, {"member": "at the two atoms of one dimer (bare Si and bare Ge)", "r²SCAN+rVV10": -0.49, "HSE06-D3(BJ)": -0.61, "rev-vdW-DF2": -0.43, "RPBE": 0.13}], "agreement": {"margin": 0.03, "all methods but RPBE": {"on_each_member's_sign": {"agree": 2, "disagree": 0}, "on_each_pair's_order": {"agree": 1, "disagree": 0}}, "all methods": {"on_each_member's_sign": {"agree": 0, "disagree": 2}, "on_each_pair's_order": {"agree": 1, "disagree": 0}}, "HSE06-D3(BJ) against r²SCAN+rVV10": {"on_each_member's_sign": {"agree": 2, "disagree": 0}, "on_each_pair's_order": {"agree": 1, "disagree": 0}, "mean_difference": -0.12, "mean_absolute_difference_as_percent_of_the_mean_size": 26.4, "mean_absolute_difference_in_changes_between_members_as_percent_of_their_mean_size": 0.0}, "rev-vdW-DF2 against r²SCAN+rVV10": {"on_each_member's_sign": {"agree": 2, "disagree": 0}, "on_each_pair's_order": {"agree": 1, "disagree": 0}, "mean_difference": 0.055, "mean_absolute_difference_as_percent_of_the_mean_size": 12.1, "mean_absolute_difference_in_changes_between_members_as_percent_of_their_mean_size": 14.3}, "RPBE against r²SCAN+rVV10": {"on_each_member's_sign": {"agree": 0, "disagree": 2}, "on_each_pair's_order": {"agree": 1, "disagree": 0}, "mean_difference": 0.61, "mean_absolute_difference_as_percent_of_the_mean_size": 134.1, "mean_absolute_difference_in_changes_between_members_as_percent_of_their_mean_size": 28.6}}}, {"quantity": "the reaction energy, in eV", "methods_and_checks": ["Plane-wave PAW DFT on slabs in the DFT code, with no zero-point terms. A learned potential proposed the structures, r²SCAN+rVV10 converged them, and any other method is a single point on those. This sort of step missed our check against measurements. Against 3 measured activation energies of hydrides' and HCl's sticking on Si(001) and Ge(001), with zero-point terms added and the lowest of our mechanisms for each, r²SCAN+rVV10 was off by 0.33 eV on average (98% of their mean size), and too low in each. On the same structures the error was 0.26 eV (77%) in HSE06-D3(BJ), 0.21 eV (62%) in rev-vdW-DF2, 0.19 eV (57%) in RPBE. An apparent activation energy of sticking is only a rough measure of the saddle's energy from the gas. RPBE has no dispersion term, so can put a state that dispersion binds, as it does a large adsorbed molecule, far too high. The methods' agreement is therefore also counted without it."], "members": [{"member": "at neighbouring atoms of two dimers in one row (bare Si and bare Ge)", "note": "Its own record lists a doubt.", "r²SCAN+rVV10": -1.82, "HSE06-D3(BJ)": -1.82, "rev-vdW-DF2": -1.35, "RPBE": -1.0}, {"member": "at the two atoms of one dimer (bare Si and bare Ge)", "r²SCAN+rVV10": -1.96, "HSE06-D3(BJ)": -2.01, "rev-vdW-DF2": -1.67, "RPBE": -1.31}], "agreement": {"margin": 0.03, "all methods but RPBE": {"on_each_member's_sign": {"agree": 2, "disagree": 0}, "on_each_pair's_order": {"agree": 1, "disagree": 0}}, "all methods": {"on_each_member's_sign": {"agree": 2, "disagree": 0}, "on_each_pair's_order": {"agree": 1, "disagree": 0}}, "HSE06-D3(BJ) against r²SCAN+rVV10": {"on_each_member's_sign": {"agree": 2, "disagree": 0}, "on_each_pair's_order": {"agree": 1, "disagree": 0}, "mean_difference": -0.025, "mean_absolute_difference_as_percent_of_the_mean_size": 1.3, "mean_absolute_difference_in_changes_between_members_as_percent_of_their_mean_size": 35.7}, "rev-vdW-DF2 against r²SCAN+rVV10": {"on_each_member's_sign": {"agree": 2, "disagree": 0}, "on_each_pair's_order": {"agree": 1, "disagree": 0}, "mean_difference": 0.38, "mean_absolute_difference_as_percent_of_the_mean_size": 20.1, "mean_absolute_difference_in_changes_between_members_as_percent_of_their_mean_size": 128.6}, "RPBE against r²SCAN+rVV10": {"on_each_member's_sign": {"agree": 2, "disagree": 0}, "on_each_pair's_order": {"agree": 1, "disagree": 0}, "mean_difference": 0.735, "mean_absolute_difference_as_percent_of_the_mean_size": 38.9, "mean_absolute_difference_in_changes_between_members_as_percent_of_their_mean_size": 121.4}}}]}